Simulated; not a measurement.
{"formula": "Zr3Fe", "space_group": "C2/m", "property": "Raman spectrum", "method": {"name": "harmonic modes at Γ, from force constants by displacements in r²SCAN", "program": "The DFT code, with our own scripts for the modes and their symmetries", "known_error": "In our tests on 8 metals, half of 23 measured Raman lines were met within 2.1%, but three were 13 to 15% off."}, "notes": ["The lines' areas aren't calculated.", "Scattering by magnons is left out.", "The k-points can move a metal's low modes far: in our tests a denser mesh raised one by half in one metal, and made a large imaginary one real in another.", "The remaining notes are on the crystal's structure and ground state.", "r²SCAN puts the magnetic metals Cr, Fe and Co too low in energy beside many of their compounds, so one that has been made can seem unstable, most of all where that element is among its competing phases.", "r²SCAN can give a metal moments that are too large, or that the real one lacks, and can choose the wrong order."], "caution": "Some of these results are doubtful; see the notes after them.", "structure": {"cell": {"a": 11.049, "b": 3.307, "c": 8.852, "beta": 91.86}, "sites": [["Zr", "4i", 0.0717, 0, 0.2599], ["Zr", "4i", 0.3594, 0, 0.4363], ["Zr", "4i", 0.3662, 0, 0.0535], ["Fe", "4i", 0.2381, 0, 0.7634]], "relaxed_in": "r²SCAN", "starting_structure": "a measured one from the Crystallography Open Database"}, "values": {"lines_allowed_by_symmetry": 12, "strongest_line_cm-1": null, "strongest_line_percent_of_area": null, "strongest_line_efficiency_1e-9_per_cm_per_sr": null, "total_efficiency_1e-9_per_cm_per_sr": null, "lines": [{"frequency_cm-1": 78, "symmetry": "Bg", "kinetic_energy_and_motion": "Zr 80%, Fe 20%"}, {"frequency_cm-1": 79, "symmetry": "Ag", "kinetic_energy_and_motion": "Zr 76%, Fe 24%"}, {"frequency_cm-1": 91, "symmetry": "Ag", "kinetic_energy_and_motion": "Zr 77%, Fe 23%"}, {"frequency_cm-1": 112, "symmetry": "Bg", "kinetic_energy_and_motion": "Zr 94%"}, {"frequency_cm-1": 121, "symmetry": "Bg", "kinetic_energy_and_motion": "Zr 100%"}, {"frequency_cm-1": 125, "symmetry": "Ag", "kinetic_energy_and_motion": "Zr 94%"}, {"frequency_cm-1": 139, "symmetry": "Ag", "kinetic_energy_and_motion": "Zr 79%, Fe 21%"}, {"frequency_cm-1": 165, "symmetry": "Ag", "kinetic_energy_and_motion": "Zr 89%"}, {"frequency_cm-1": 177, "symmetry": "Ag", "kinetic_energy_and_motion": "Zr 62%, Fe 38%"}, {"frequency_cm-1": 189, "symmetry": "Ag", "kinetic_energy_and_motion": "Zr 58%, Fe 42%"}, {"frequency_cm-1": 206, "symmetry": "Bg", "kinetic_energy_and_motion": "Fe 74%, Zr 26%"}, {"frequency_cm-1": 208, "symmetry": "Ag", "kinetic_energy_and_motion": "Zr 65%, Fe 35%"}], "optical_modes_by_where_symmetry_allows_them": {"Raman": "8Ag + 4Bg", "infrared": "3Au + 6Bu"}}, "ground_state": {"method": "r²SCAN", "program": "dft", "energy_above_hull_meV_per_atom": 77, "magnetic_order": "antiferromagnetic"}, "notes_on_the_results": {"notes": ["In r²SCAN the crystal has no gap, so any laser would be in resonance.", "A separate calculation of its harmonic spectrum, by frozen waves, found no imaginary mode at its own wavevectors.", "The remaining notes are on the crystal's structure and ground state.", "The crystal's relaxation began in space group Cmcm with 8 atoms in the primitive cell, and didn't keep that symmetry.", "Against the structure on which the magnetic orders were first compared, the lowest one's relaxation strains the crystal by up to 1.6% and shifts atoms by up to 0.12 Å."]}, "run_times": {"this_property": ["r²SCAN finite-difference Γ-point phonons with their ground state (16 atoms, 320 k-points, spin-polarised): 77 min on 16 vCPUs (AMD EPYC)."]}}